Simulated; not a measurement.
{"title": "Infrared bands before and after a step. Si₂H₆(g) → Si₂H₅* + H*, at two neighbouring top atoms (bare Si and bare Si) on otherwise H-covered Si(111)", "sort": "dissociative adsorption", "process": "epitaxy on Si from the vapour, or its doping, pretreatment or contamination", "equation": "Si₂H₆(g) → Si₂H₅* + H*", "surface": "H-covered Si(111): unreconstructed. Each dangling bond bears H, except at the reacting site. The site is two neighbouring top atoms (Si and Si), which are bare. What it costs to uncover a site isn't counted. In the equation, * marks a group on the surface.", "molecules": ["disilane"], "series": [{"series": "dissociative adsorption, as the face changes (reaction: Si₂H₆(g) → Si₂H₅* + H*; crystal: Si; cover of the other sites: H)", "what_changes": "the face", "here": "(111), at two neighbouring top atoms (bare Si and bare Si)"}, {"series": "dissociative adsorption, as the reaction changes (crystal: Si; face: (111); cover of the other sites: H; at two neighbouring top atoms (bare Si and bare Si))", "what_changes": "the reaction", "here": "Si₂H₆(g) → Si₂H₅* + H*"}], "method": {"structures": "The slab has 8 atomic layers, and was built at the bulk's r²SCAN+rVV10 lattice constants. Its lowest two layers are held, as is the underside's ending of H. The top's reconstruction and cover were chosen, and weren't tested against others. A learned potential (or in a few steps a rule) proposed the step's product, and r²SCAN+rVV10 in our DFT code relaxed it and the surface before the step. Lower forms may exist. The periodic cell is 11.53 by 11.53 Å at 120°, with about 10 Å of vacuum along z. For this record each method relaxed all but the 27 held atoms again, in that same cell, by our quasi-Newton optimiser on VASP's forces, to 0.015 eV/Å unless a doubt says otherwise.", "dft": "Plane-wave PAW DFT in VASP 6.6.1, with a cutoff of 520 eV, a 2×2 mesh of k-points shifted from Γ by 0.5 and 0.5 of a step, Gaussian smearing of 0.02 eV, a dipole correction, and no spin unless a note says so. A value is r²SCAN+rVV10's unless it names another method.", "vibrations": "Each method's force constants are from central differences of its forces, at ±0.03 Å, or ±0.015 Å for an H on C, N, O, F or another H. Only the atoms whose positions are listed move: the added and the reacting groups, some other groups whose bond to H the step stretches, shortens or turns, and some of the atoms that hold them. The others are held in place, and atoms that a translation of the slab relates share their constants.", "bands": "A band gathers nearby modes with one assignment, and gives their summed intensity and their mean wavenumber, weighted by the intensities of r²SCAN+rVV10's modes. Another method's modes, and those with every moving H replaced by D, are matched by overlap, and left out where that is poor. Modes under 300 cm⁻¹ aren't given, nor the slab's own, nor most that are dark because like groups move out of phase. A band's coupling is the kinetic energy that the held neighbours would have as free masses, as a share of its own. It's stated from 4%, where the band is less sure, and the band is left out from 8%, or from 30% for a ligand's own motion. Some that are given still lie among the slab's own phonons, and would mix with them.", "assignments": "Our code makes the assignments, by each bond's share of the potential energy and the bends' kinetic energies. Shares are rough for bends, and for bonds in a ring or a bridge, so a name with a share under half is unsure too. “On” lists a group's bonded neighbours, and a dash says nothing of a bond's order. Symmetric and antisymmetric compare a bridge's bonds to like atoms, and otherwise the like bonds of the atom that is named first. A force constant is the Cartesian one between the bond's two atoms, along the bond, and not a valence one.", "intensities": "An intensity is the usual double-harmonic one, per mole of cells, for only the named directions of the field. The normal one is from the slope of the whole cell's dipole, so it includes the slab's screening, and is that for a field in the vacuum. That slope is found from the forces in fields of ±0.1 V/Å. The in-plane one sums both directions, from PBEsol's Born charges by perturbation theory, with no dipole correction. These are rough on so few k-points, and what their sum misses zero by is taken off the slab's own heavy atoms. ", "anharmonicity": "“With anharmonicity” is an estimate for stretches of H, which takes each bond as a Morse oscillator whose exponent is from DFT's forces at ±0.06 Å, with one exponent for all of a carbon's H. It's rough for hydrogen-bonded groups."}, "known_errors": ["Against 31 measured bands of groups on semiconductors, r²SCAN+rVV10's wavenumbers (with anharmonicity for stretches of H, and otherwise harmonic) are a median 0.6% off, or 12 cm⁻¹, with 12 too high. 30 are within 6%, and the worst is 7% off. Of 23 differences of 20 cm⁻¹ or more between like bands, 23 have the right sign, and their median error is 30%. That passed our marks, which were a median of 2.5%, nine in ten within 6%, four signs in five, and differences to 50%.", "Intensities weren't checked on surfaces. In 21 measured bands of 8 small gases, r²SCAN+rVV10's are a median 18% off, and lie between 0.7 and 1.6 times the measured ones, which are themselves unsure by 10 to 20%.", "On 10 structures, letting one more shell of atoms move moved the bands above 1200 cm⁻¹ by a median of under 0.1% (at most 0.9%), and moved or split the lower ones by a median 0.7% (at most 7.4%). The former's intensities of over 10 km/mol changed by a median of under 1% (at most 87%).", "On 10 structures, a cutoff of 800 eV with finer grids (or on a metal a finer k-mesh and semicore shells) moved the bands above 1200 cm⁻¹ by a median 0.4% (at most 0.9%), and moved or split the lower ones by a median 0.2% (at most 2.1%). The former's intensities of over 10 km/mol changed by a median 3% (at most 25%).", "Wavenumbers are unscaled, and are for this one structure at rest, with its periodic images moving in phase. Overtones, Fermi resonances, line widths, temperature, other conformers and sites, and coupling to groups that are held are all left out."], "after_the_step": {"moving_atoms": "Si₄H₆", "modes_given": "18 of 30", "bands": [{"assignment": "antisymmetric Si–H stretch of SiH₃ on Si", "at": "Si89", "modes": 1, "harmonic_per_cm": {"r²SCAN+rVV10": 2224, "rev-vdW-DF2": 2155, "PBEsol": 2159}, "with_anharmonicity_per_cm": 2147, "harmonic_with_D_per_cm": 1607, "normal_intensity_km_per_mol": {"r²SCAN+rVV10": 0.9, "rev-vdW-DF2": 1.3, "PBEsol": 0.1}, "bond_Å": {"r²SCAN+rVV10": 1.484, "rev-vdW-DF2": 1.495, "PBEsol": 1.498}, "force_constant_eV_per_Å2": 16.8}, {"assignment": "Si–H stretch of SiH₃ on Si", "at": "Si89", "modes": 1, "harmonic_per_cm": {"r²SCAN+rVV10": 2216, "rev-vdW-DF2": 2148, "PBEsol": 2151}, "with_anharmonicity_per_cm": 2140, "harmonic_with_D_per_cm": 1598, "bond_Å": {"r²SCAN+rVV10": 1.484, "rev-vdW-DF2": 1.496, "PBEsol": 1.499}, "force_constant_eV_per_Å2": 16.7}, {"assignment": "symmetric Si–H stretch of SiH₃ on Si", "at": "Si89", "modes": 1, "harmonic_per_cm": {"r²SCAN+rVV10": 2200, "rev-vdW-DF2": 2134, "PBEsol": 2134}, "with_anharmonicity_per_cm": 2123, "harmonic_with_D_per_cm": 1568, "bond_Å": {"r²SCAN+rVV10": 1.486, "rev-vdW-DF2": 1.497, "PBEsol": 1.5}, "force_constant_eV_per_Å2": 16.6}, {"assignment": "antisymmetric Si–H stretch of SiH₂ on two Si", "at": "Si90", "modes": 1, "harmonic_per_cm": {"r²SCAN+rVV10": 2183, "rev-vdW-DF2": 2114, "PBEsol": 2120}, "with_anharmonicity_per_cm": 2106, "harmonic_with_D_per_cm": 1576, "normal_intensity_km_per_mol": {"r²SCAN+rVV10": 0.0, "rev-vdW-DF2": 0.0, "PBEsol": 0.0}, "bond_Å": {"r²SCAN+rVV10": 1.49, "rev-vdW-DF2": 1.502, "PBEsol": 1.504}, "force_constant_eV_per_Å2": 16.2}, {"assignment": "symmetric Si–H stretch of SiH₂ on two Si", "at": "Si90", "modes": 1, "harmonic_per_cm": {"r²SCAN+rVV10": 2173, "rev-vdW-DF2": 2103, "PBEsol": 2108}, "with_anharmonicity_per_cm": 2096, "harmonic_with_D_per_cm": 1555, "normal_intensity_km_per_mol": {"r²SCAN+rVV10": 1.6, "rev-vdW-DF2": 2.3, "PBEsol": 1.8}, "bond_Å": {"r²SCAN+rVV10": 1.491, "rev-vdW-DF2": 1.502, "PBEsol": 1.504}, "force_constant_eV_per_Å2": 16.1}, {"assignment": "Si–H stretch of SiH on three Si", "at": "Si1", "modes": 1, "harmonic_per_cm": {"r²SCAN+rVV10": 2141, "rev-vdW-DF2": 2067, "PBEsol": 2084}, "with_anharmonicity_per_cm": 2062, "harmonic_with_D_per_cm": 1540, "in_plane_intensity_km_per_mol": {"PBEsol": 1.3}, "bond_Å": {"r²SCAN+rVV10": 1.496, "rev-vdW-DF2": 1.509, "PBEsol": 1.509}, "force_constant_eV_per_Å2": 15.8}, {"assignment": "antisymmetric deformation of SiH₃ on Si", "at": "Si89", "modes": 2, "harmonic_per_cm": {"r²SCAN+rVV10": 943, "rev-vdW-DF2": 912, "PBEsol": 890}, "harmonic_with_D_per_cm": 676}, {"assignment": "scissor of SiH₂ on two Si", "at": "Si90", "modes": 1, "harmonic_per_cm": {"r²SCAN+rVV10": 911, "rev-vdW-DF2": 881, "PBEsol": 860}, "harmonic_with_D_per_cm": 662}, {"assignment": "umbrella of SiH₃ on Si", "at": "Si89", "modes": 1, "harmonic_per_cm": {"r²SCAN+rVV10": 866, "rev-vdW-DF2": 839, "PBEsol": 813}, "harmonic_with_D_per_cm": 640}, {"assignment": "wag of SiH₂ on two Si", "at": "Si90", "modes": 1, "harmonic_per_cm": {"r²SCAN+rVV10": 706, "rev-vdW-DF2": 682, "PBEsol": 659}, "harmonic_with_D_per_cm": 547}, {"assignment": "twist of SiH₂ on two Si", "at": "Si90", "share_percent": 71, "mixed_with": "rock of SiH₃ on Si (25%)", "modes": 1, "harmonic_per_cm": {"r²SCAN+rVV10": 690, "rev-vdW-DF2": 666, "PBEsol": 651}, "harmonic_with_D_per_cm": 504, "normal_intensity_km_per_mol": {"r²SCAN+rVV10": 0.8, "rev-vdW-DF2": 0.8, "PBEsol": 1.8}}, {"assignment": "bend of SiH on three Si", "at": "Si1", "modes": 2, "harmonic_per_cm": {"r²SCAN+rVV10": 627, "rev-vdW-DF2": 605, "PBEsol": 590}, "harmonic_with_D_per_cm": 468, "normal_intensity_km_per_mol": {"r²SCAN+rVV10": 0.3, "rev-vdW-DF2": 0.3, "PBEsol": 0.2}}, {"assignment": "rock of SiH₃ on Si", "at": "Si89", "share_percent": 57, "modes": 2, "harmonic_per_cm": {"r²SCAN+rVV10": 509, "rev-vdW-DF2": 494, "PBEsol": 481}, "range_per_cm": [501, 518], "by_field_per_cm": {"normal": 501, "in_plane": 512}, "harmonic_with_D_per_cm": 415}, {"assignment": "Si–Si stretch of SiH₂ on two Si", "at": "Si90", "share_percent": 49, "mixed_with": "Si–Si stretch of SiH₃ on Si (39%)", "modes": 1, "harmonic_per_cm": {"r²SCAN+rVV10": 474, "rev-vdW-DF2": 459, "PBEsol": 464}, "harmonic_with_D_per_cm": 445, "normal_intensity_km_per_mol": {"r²SCAN+rVV10": 0.1, "rev-vdW-DF2": 0.1, "PBEsol": 0.0}, "bond_Å": {"r²SCAN+rVV10": 2.351, "rev-vdW-DF2": 2.359, "PBEsol": 2.35}, "force_constant_eV_per_Å2": 8.3}, {"assignment": "Si–Si stretch of SiH₃ on Si", "at": "Si89", "share_percent": 52, "mixed_with": "Si–Si stretch of SiH₂ on two Si (21%); motion of the slab's own bonds (19%)", "coupling_percent": 5, "modes": 1, "harmonic_per_cm": {"r²SCAN+rVV10": 395, "rev-vdW-DF2": 384, "PBEsol": 386}, "normal_intensity_km_per_mol": {"r²SCAN+rVV10": 0.6, "rev-vdW-DF2": 0.5, "PBEsol": 0.6}, "in_plane_intensity_km_per_mol": {"PBEsol": 0.3}, "bond_Å": {"r²SCAN+rVV10": 2.341, "rev-vdW-DF2": 2.349, "PBEsol": 2.34}, "force_constant_eV_per_Å2": 9.3}], "strongest_left_out_for_their_coupling": ["rock of SiH₂ on two Si"], "agreement": "rev-vdW-DF2's wavenumbers lie a mean 3.2% below r²SCAN+rVV10's, and it agrees on the order of 25 of 25 pairs of bands 20 to 200 cm⁻¹ apart. PBEsol's wavenumbers lie a mean 4.2% below r²SCAN+rVV10's, and it agrees on the order of 25 of 25 pairs of bands 20 to 200 cm⁻¹ apart.", "positions_Å": "Si1 0.01 2.22 16.41; Si5 1.93 5.55 16.44; Si89 2.63 7.16 20.07; Si90 1.83 5.37 18.79; H91 0.01 2.21 17.91; H92 2.61 4.16 19.18; H93 0.41 5.12 19.15; H94 1.97 8.43 19.70; H95 2.33 6.87 21.50; H96 4.09 7.30 19.91"}, "difference_spectrum": {"about": "r²SCAN+rVV10's harmonic spectrum of the moving groups alone, after the step less before, for a field along the normal, with Gaussian lines 20 cm⁻¹ wide at half height. These are its largest peaks above 1010 cm⁻¹ that come from the bands given, each as the km/mol of one line of the same height. A band that only shifts makes a loss beside a gain, though one of the two can be too low or too weak to be listed. Gases aren't included. Nor are any groups that were held, whose intensities can change by as much or more, as an adsorbate screens or turns them.", "peaks": [{"per_cm": 2200, "mostly": "symmetric Si–H stretch of SiH₃ on Si"}, {"per_cm": 2141, "mostly": "Si–H stretch of SiH on three Si"}]}, "notes": ["No bands were calculated before the step, where the reacting site has only bare atoms."], "run_times": ["r²SCAN+rVV10 relaxation in VASP, after a rough warm-up in PBEsol (96 atoms): 418 s on 32 vCPUs (AMD EPYC).", "r²SCAN+rVV10 force constants and dipole derivatives by finite differences in VASP, after a rough warm-up in PBEsol, 3 runs (96 atoms): 3,917 to 7,702 s each on 32 vCPUs (AMD EPYC).", "r²SCAN+rVV10 forces in two fields along the normal in VASP, after a rough warm-up in PBEsol (96 atoms): 678 s on 32 vCPUs (AMD EPYC).", "rev-vdW-DF2 relaxation in VASP, after a rough warm-up in PBEsol (96 atoms): 934 s on 16 vCPUs (AMD EPYC).", "rev-vdW-DF2 force constants and dipole derivatives by finite differences in VASP, after a rough warm-up in PBEsol, 2 runs (96 atoms): 3,453 to 8,776 s each on 16 vCPUs (AMD EPYC).", "rev-vdW-DF2 forces in two fields along the normal in VASP, after a rough warm-up in PBEsol (96 atoms): 792 s on 16 vCPUs (AMD EPYC).", "PBEsol relaxation in VASP, after a rough warm-up in PBEsol (96 atoms): 323 s on 16 vCPUs (AMD EPYC).", "PBEsol force constants and dipole derivatives by finite differences in VASP, after a rough warm-up in PBEsol, 2 runs (96 atoms): 2,412 to 5,003 s each on 16 vCPUs (AMD EPYC).", "PBEsol Born charges by perturbation theory in VASP, after a rough warm-up in PBEsol (96 atoms): 1,607 s on 16 vCPUs (AMD EPYC).", "PBEsol forces in two fields along the normal in VASP, after a rough warm-up in PBEsol (96 atoms): 553 s on 16 vCPUs (AMD EPYC)."]}